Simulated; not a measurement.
{"formula": "SrYIn", "space_group": "P4/nmm", "property": "plasma frequency and Fermi velocity", "method": {"name": "r²SCAN", "program": "The DFT code and BoltzTraP2 26.3.1", "known_error": "In our tests on 28 metals, its plasma frequencies missed the measured ones by 13% in the median and were mostly too high, most of all in the magnets Fe and FeSn, at 1.7 and 2.6 times the measured."}, "notes": ["BoltzTraP2 interpolated the bands from 105 irreducible k-points. The sums over the Fermi surface are at 300 K, without spin–orbit coupling. The plasma frequency is Drude's, unscreened. All electrons are taken to have one mean free path λ, which isn't calculated. Correlations that make electrons heavier are left out."], "values": {"plasma_frequency_eV": 1.72, "rms_fermi_velocity_1e5_m_per_s": 3.05, "resistivity_times_mean_free_path_1e-16_ohm_m2": 54.6, "lowest_plasma_frequency_eV": 1.66, "highest_plasma_frequency_eV": 1.76, "resistivity_times_mean_free_path_along_best_axis_1e-16_ohm_m2": 48.1, "resistivity_times_mean_free_path_along_worst_axis_1e-16_ohm_m2": 74.9}, "structure": {"origin_choice": 2, "cell": {"a": 5.206, "c": 7.993}, "sites": [["Sr", "2c", 0.25, 0.25, 0.3591], ["Y", "2a", 0.75, 0.25, 0], ["In", "2c", 0.25, 0.25, 0.78]], "relaxed_in": "r²SCAN", "starting_structure": "a calculated one from the Alexandria database"}, "ground_state": {"method": "r²SCAN", "program": "dft", "energy_above_hull_meV_per_atom": 47, "magnetic_order": "none"}, "notes_on_the_results": {"notes": ["The plasma frequency is 1.76 eV in the ab plane and 1.66 along c, with a root mean square of 1.72. On their own k-mesh, these sums have 0.44 states per eV and atom at the Fermi level.", "The resistivity times λ is 48.1 × 10⁻¹⁶ Ω m² in the ab plane and 74.9 along c, with a harmonic mean of 54.6."]}, "run_times": {"this_property": ["r²SCAN single point with band energies, 2 runs (6 atoms, 216 k-points): 7 s (bands at 50 k-points) and 27 s (bands at 105 k-points) on 4 vCPUs.", "r²SCAN single point with band energies (6 atoms, 216 k-points, bands at 320 k-points): 8 s on 16 vCPUs (AMD EPYC).", "BoltzTraP2, band interpolation and Boltzmann transport, 2 runs (6 atoms): 3 s (8 bands, 50 irreducible k-points) and 3 s (7 bands, 105 irreducible k-points) on 4 vCPUs (AMD EPYC).", "Together these used 4.8 vCPU-minutes."]}}